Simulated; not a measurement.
{"formula": "Y2CrPt3Ge4", "space_group": "P-4m2", "property": "orbital make-up of the electronic states", "method": {"name": "r²SCAN, with Löwdin's projections of the states", "program": "our DFT code", "known_error": "In our tests on 61 crystals, our DFT code and VASP agreed within 0.05 eV on a centre and 1 point on a share nine times in ten, but another choice of orbitals often changes a share by 10 to 60% of itself, and typically moves a centre by 0.1 eV, or by 0.3 for an early metal's d and 0.7 for a metal's p."}, "notes": ["Our DFT code projects the states on free atoms' orbitals, made orthogonal by Löwdin's method, and our own script averages over energy, so counts and shares are approximate.", "A shell's centre is the mean energy of the middle 80% of its filled states, over all its element's atoms, and its marks are the means around their 10% and 90% points. Its count includes its share of the bonds, so a formally empty shell has one too.", "Energies are from the Fermi level, and states are counted down to −12 eV, or −17 for Y 4d, Cr 3d, Ge 4s and Ge 4p. A shell may have gaps between its marks, so its centre is a mean and needn't be a level. Weight in a distant band can pull a mark far out, and the centre too.", "Densities of states are of both spins, and are converged to about 5%, except beside narrow peaks and in dips. Those at the Fermi level are averaged over about 0.1 eV, so beside a steep edge they take in its tail.", "The rest of the states lies in shells that aren't named, such as most elements' outer s, or in no orbital, as between the atoms. Most metals' empty p shells aren't projected on, so their neighbours' counts and shares take in part of that weight.", "The d shell of Y is wide enough to take in part of the neighbours' states, so its weight in the filled states and at the Fermi level can be too high.", "These states are calculated without spin–orbit coupling, which would split Pt 5d.", "The remaining notes are on the crystal's structure and ground state.", "r²SCAN can give a metal moments that are too large, or that the real one lacks, and can choose the wrong order."], "values": {"filled_shells": {"Y 4d": {"electrons_per_atom": 2.0, "centre_eV": -2.76, "lower_mark_eV": -7.9, "upper_mark_eV": -0.4}, "Cr 3d": {"electrons_per_atom": 5.0, "centre_eV": -2.16, "lower_mark_eV": -4.6, "upper_mark_eV": -0.9}, "Pt 5d": {"electrons_per_atom": 8.9, "centre_eV": -4.16, "lower_mark_eV": -6.0, "upper_mark_eV": -2.0}, "Ge 4s": {"electrons_per_atom": 1.4, "centre_eV": -9.3, "lower_mark_eV": -11.6, "upper_mark_eV": -2.9}, "Ge 4p": {"electrons_per_atom": 3.0, "centre_eV": -3.88, "lower_mark_eV": -7.1, "upper_mark_eV": -0.9}}, "states_at_the_fermi_level_per_eV_per_atom": 0.32, "mean_states_per_eV_per_atom_in_ranges_from_the_fermi_level": {"−1.5 to 0 eV": 0.5, "−0.3 to 0 eV": 0.33, "0 to 0.3 eV": 0.34, "0 to 1.5 eV": 0.44}, "shares_at_the_fermi_level_percent": {"Ge 4p": 29, "Y 4d": 28, "Pt 5d": 17, "Cr 3d": 13, "Ge 4s": 6, "the rest": 7}, "states_at_the_fermi_level_per_eV_per_atom_of_its_element": {"Y 4d": 0.44, "Cr 3d": 0.42, "Pt 5d": 0.18, "Ge 4s": 0.045, "Ge 4p": 0.23}}, "structure": {"cell": {"a": 4.105, "c": 10.85}, "sites": [["Y", "2g", 0, 0.5, 0.2447], ["Cr", "1a", 0, 0, 0], ["Pt", "1b", 0.5, 0.5, 0], ["Pt", "2g", 0, 0.5, 0.6356], ["Ge", "1c", 0.5, 0.5, 0.5], ["Ge", "1d", 0, 0, 0.5], ["Ge", "2g", 0, 0.5, 0.8611]], "relaxed_in": "r²SCAN", "starting_structure": "a calculated one from the Alexandria database"}, "ground_state": {"method": "r²SCAN", "program": "our DFT code", "energy_above_hull_meV_per_atom": 0, "magnetic_order": "antiferromagnetic"}, "notes_on_the_results": {"notes": ["Within 1.5 eV of the Fermi level the density of states, per eV and atom and averaged over about 0.1 eV, is highest (0.71) at the lower end of that range. Within 1.5 eV of the Fermi level it is lowest (0.31) at +0.05 eV."]}, "run_times": {"this_property": ["Our DFT code, r²SCAN single point with density of states (20 atoms, 243 k-points, 768-point k-mesh for the density of states, spin-polarised): 1.7 min on 16 vCPUs (AMD EPYC)."]}}